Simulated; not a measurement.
{"formula": "SrAg2SiSe3S", "space_group": "P1", "property": "band gap", "method": {"name": "HSE06, without phonons or spin–orbit coupling, but for the values that name the coupling", "program": "dft", "known_error": "In our tests on 80 compounds of Cu or Ag, HSE06 missed the measured gap by 0.35 eV on average, and was usually too narrow."}, "notes": ["Coordinates of k are in the reciprocal axes of the conventional cell."], "values": {"band_gap_eV": 1.14, "gap_type": "indirect", "valence_top_at": "zone-boundary point k = (−0.5, 0.5, 0.5)", "conduction_bottom_at": "Γ", "least_direct_gap_eV": 1.53, "least_direct_gap_at": "zone-boundary point k = (−0.5, 0.5, 0.5)", "band_gap_with_spin_orbit_eV": 1.14}, "structure": {"cell": {"a": 6.233, "b": 6.305, "c": 6.322, "alpha": 104, "beta": 111.96, "gamma": 112.37}, "sites": [["Ag", "1a", 0, 0, 0], ["Ag", "1a", -0.0006, 0.4004, 0.3718], ["Sr", "1a", 0.4974, 0.1866, 0.6751], ["Si", "1a", 0.511, 0.6871, 0.1769], ["Se", "1a", 0.1223, 0.3383, 0.8258], ["Se", "1a", 0.4977, 0.0355, 0.1466], ["Se", "1a", 0.5112, 0.6632, 0.5309], ["S", "1a", 0.8655, 0.7065, 0.1944]], "relaxed_in": "r²SCAN+rVV10", "starting_structure": "a calculated one from the Open Quantum Materials Database"}, "ground_state": {"method": "r²SCAN+rVV10", "program": "dft", "energy_above_hull_meV_per_atom": 17, "band_gap_eV": 0.65, "magnetic_order": "none"}, "notes_on_the_results": {"notes": ["Spin–orbit coupling doesn't change the gap in r²SCAN on this structure, and so is taken not to change HSE06's."]}, "run_times": {"this_property": ["HSE06 single point with band energies (8 atoms, 100 k-points, bands at 1 k-point): 50 s on 16 vCPUs (AMD EPYC).", "HSE06 single point (8 atoms, 100 k-points): 4.4 min on 16 vCPUs (AMD EPYC).", "r²SCAN single point (8 atoms, 4×4×4 k-mesh): 16 s on 4 vCPUs (AMD EPYC).", "r²SCAN single point (8 atoms, 6×6×6 k-mesh): 11 s on 16 vCPUs (AMD EPYC).", "r²SCAN single point with band energies (8 atoms, 5×5×5 k-mesh, bands at 373 k-points): 23 s on 16 vCPUs (AMD EPYC).", "r²SCAN single point with band energies (8 atoms, 5×5×5 k-mesh, bands at 30 k-points): 36 s on 4 vCPUs (AMD EPYC).", "r²SCAN+SOC single point with band energies (8 atoms, 96 k-points, with a search for the band edges over many further k-points): 53 s on 16 vCPUs (AMD EPYC).", "Together these used 1.8 vCPU-hours.", "Of these, the runs added for a study of the band edges with spin–orbit coupling (methods run: r²SCAN, r²SCAN+SOC) used 27 vCPU-minutes.", "A calculation may also rest on runs that weren't added for it."]}}